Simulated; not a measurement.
{"formula": "Cm3Os2O10", "space_group": "P-1", "property": "electric field gradients and quadrupole couplings", "method": {"name": "r²SCAN", "program": "dft", "known_error": "These runs use the DFT code's usual PAW data, as the ground state did."}, "notes": ["The gradients are for atoms at rest. Vzz is the tensor's principal value of largest size. A coupling is the size of eQVzz/h, for the isotope's tabulated quadrupole moment Q (Stone, IAEA, INDC(NDS)-0833, 2021). A site's number counts its element's sites in the structure's order.", "Spin–orbit coupling is left out, which can move the gradients at and beside Cm and Os. In our tests it moved some heavy elements' by next to nothing, and Bi's in Bi₂Se₃ by over half.", "We haven't compared a gradient at Os with measurement, so the known error doesn't cover it.", "The gradients are those of the magnetic state, whose order, uneven filling of the orbitals or slight distortion can give a site a gradient or an asymmetry that the structure's symmetry forbids. Where it makes a site's atoms differ, the largest is given. An NQR line leaves out the hyperfine field of that order, which would split it.", "The gradient at Os depends on how its open d shell is filled, which spin–orbit coupling, left out here, can change. In our tests on four salts of Fe with nearly degenerate d orbitals, the splittings were mostly 1.6 to 3 times too large.", "The remaining notes are on the crystal's structure and ground state.", "Nearly all the compounds of Cm from which the hull is built are copies of like elements' compounds, so a missing competing phase is likelier than usual.", "Without a U, r²SCAN can turn an insulating oxide or halide with moments into a metal.", "r²SCAN can choose the wrong magnetic order in a metal."], "caution": "Some of these results are doubtful; see the notes after them.", "values": {"sites": {"Cm1": {"Vzz_1e21_V_per_m2": null}, "Cm2": {"Vzz_1e21_V_per_m2": null}, "Os": {"Vzz_1e21_V_per_m2": -16.1, "asymmetry": 1.0, "isotope": "189Os", "quadrupole_coupling_size_MHz": 335, "highest_NQR_line_MHz": 193}, "O1": {"Vzz_1e21_V_per_m2": 3.87, "asymmetry": 0.42, "isotope": "17O", "quadrupole_coupling_size_MHz": 2.39, "highest_NQR_line_MHz": 0.696}, "O2": {"Vzz_1e21_V_per_m2": 7.08, "asymmetry": 0.28, "isotope": "17O", "quadrupole_coupling_size_MHz": 4.38, "highest_NQR_line_MHz": 1.29}, "O3": {"Vzz_1e21_V_per_m2": 7.6, "asymmetry": 0.19, "isotope": "17O", "quadrupole_coupling_size_MHz": 4.7, "highest_NQR_line_MHz": 1.4}, "O4": {"Vzz_1e21_V_per_m2": 3.7, "asymmetry": 0.38, "isotope": "17O", "quadrupole_coupling_size_MHz": 2.29, "highest_NQR_line_MHz": 0.669}, "O5": {"Vzz_1e21_V_per_m2": -7.55, "asymmetry": 0.15, "isotope": "17O", "quadrupole_coupling_size_MHz": 4.67, "highest_NQR_line_MHz": 1.4}}}, "structure": {"cell": {"a": 5.436, "b": 5.445, "c": 7.077, "alpha": 72.06, "beta": 71.62, "gamma": 89.27}, "sites": [["Cm", "1a", 0, 0, 0], ["Cm", "2i", 0.2557, 0.7469, 0.518], ["Os", "2i", 0.3666, 0.3696, 0.1717], ["O", "2i", 0.0818, 0.5708, 0.1871], ["O", "2i", 0.1122, 0.0686, 0.2817], ["O", "2i", 0.31, 0.3462, 0.4639], ["O", "2i", 0.3771, 0.8664, 0.7763], ["O", "2i", 0.3897, 0.3213, 0.9021]], "relaxed_in": "r²SCAN", "starting_structure": "a guess, made by putting other elements into another crystal's structure, with its cell estimated from like compounds, by learned potentials and a fit to DFT's volumes"}, "ground_state": {"method": "r²SCAN", "program": "dft", "energy_above_hull_meV_per_atom": 0, "magnetic_order": "antiferromagnetic"}, "notes_on_the_results": {"notes": ["In 10²¹ V/m², Vzz comes out as +35.3 (asymmetry 0.48) at Cm1 and −41.3 (asymmetry 0.25) at Cm2. That isn't given as a value, since the f shell may be partly filled, and this calculation can't be relied on for which of its orbitals are filled.", "By Löwdin's projections in the DFT code, Os's d orbitals hold 5.75 electrons, and dxy + dx²−y² − (dxz + dyz)/2 − dz² is +0.02, with z along the axis of Vzz. These counts move charge from anions to cations, so they compare only between sites with like neighbours, and to about 0.03 electron. A positive imbalance makes Vzz more positive, but uneven p orbitals, which aren't counted, often outweigh it.", "At O1, O2, O3, O4 and O5, a coarser mesh of k-points may change the gradient by up to a quarter, or by 0.04 × 10²¹ V/m² where it is small.", "Where the asymmetry is near 1, Vzz's sign and axis say little.", "The remaining notes are on the crystal's structure and ground state.", "The crystal's relaxation began in space group C2/m with 15 atoms in the primitive cell, and didn't keep that symmetry.", "Spin–orbit coupling takes the ground state's density of states at the Fermi level from 0.06 to 0.11 per eV per atom."]}, "run_times": {"this_property": ["r²SCAN single point with electric field gradients (30 atoms, 280 k-points, spin-polarised): 4.4 min on 16 vCPUs (Intel Xeon).", "r²SCAN single point with electric field gradients on a coarser k-mesh as a check (30 atoms, 160 k-points, spin-polarised): 2.9 min on 16 vCPUs (Intel Xeon).", "r²SCAN single point (30 atoms, 288 k-points, spin-polarised): 5.5 min on 16 vCPUs (Intel Xeon).", "Together these used 3.4 vCPU-hours."]}}